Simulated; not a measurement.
{"formula": "CrB", "space_group": "Pnma", "property": "plasma frequency and Fermi velocity", "method": {"name": "r²SCAN", "program": "The DFT code and BoltzTraP2 26.3.1", "known_error": "In our tests on 28 metals, its plasma frequencies missed the measured ones by 13% in the median and were mostly too high, most of all in the magnets Fe and FeSn, at 1.7 and 2.6 times the measured."}, "notes": ["BoltzTraP2 interpolated the bands from 8216 irreducible k-points. The sums over the Fermi surface are at 300 K, without spin–orbit coupling, averaged over magnetic domains. The plasma frequency is Drude's, unscreened. All electrons are taken to have one mean free path λ, which isn't calculated. Correlations that make electrons heavier are left out.", "These are the figures of the magnetic order that is given, and can change much with that order.", "The remaining notes are on the crystal's structure and ground state.", "r²SCAN puts the magnetic metals Cr, Fe and Co too low in energy beside many of their compounds, so one that has been made can seem unstable, most of all where that element is among its competing phases.", "r²SCAN can give a metal moments that are too large, or that the real one lacks, and can choose the wrong order."], "caution": "The crystal's structure or ground state is in some doubt; see the notes after the results.", "structure": {"cell": {"a": 5.481, "b": 2.928, "c": 4.202}, "sites": [["Cr", "4c", 0.1753, 0.25, 0.1228], ["B", "4c", 0.035, 0.25, 0.6104]], "relaxed_in": "r²SCAN", "starting_structure": "a calculated one from the Alexandria database"}, "values": {"plasma_frequency_eV": 2.43, "rms_fermi_velocity_1e5_m_per_s": 1.45, "resistivity_times_mean_free_path_1e-16_ohm_m2": 13.3, "lowest_plasma_frequency_eV": 2.3, "highest_plasma_frequency_eV": 2.52, "resistivity_times_mean_free_path_along_best_axis_1e-16_ohm_m2": 12.3, "resistivity_times_mean_free_path_along_worst_axis_1e-16_ohm_m2": 15.0}, "ground_state": {"method": "r²SCAN", "program": "dft", "energy_above_hull_meV_per_atom": 32, "magnetic_order": "antiferromagnetic"}, "notes_on_the_results": {"notes": ["The plasma frequency is 2.52 eV along b, 2.45 along a and 2.30 along c, with a root mean square of 2.43. On their own k-mesh, these sums have 0.90 states per eV and atom at the Fermi level.", "The resistivity times λ is 12.3 × 10⁻¹⁶ Ω m² along a, 12.9 along b and 15.0 along c, with a harmonic mean of 13.3.", "The remaining notes are on the crystal's structure and ground state.", "The crystal lies 32 meV per atom above another structure of this formula, one from the Materials Project in space group I4_1/amd.", "In its magnetic order, a distortion strains the crystal by up to 0.3%, which is averaged out in the structure that is given."]}, "run_times": {"this_property": ["r²SCAN single point with band energies, 25 runs (16 atoms, 672 k-points, spin-polarised): from 23 s (bands at 168 k-points) to 47 s (bands at 684 k-points) on 16 vCPUs (AMD EPYC), summing to 16 min.", "BoltzTraP2, band interpolation and Boltzmann transport, 4 runs (16 atoms, 16 bands): from 5 s (168 irreducible k-points) to 49 s (2,926 irreducible k-points) on 4 vCPUs (Intel Xeon), summing to 71 s.", "BoltzTraP2, band interpolation and Boltzmann transport (16 atoms, 16 bands, 8,216 irreducible k-points): 3.2 min on 32 vCPUs (Intel Xeon).", "Together these used 6.0 vCPU-hours."]}}